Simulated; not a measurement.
{"material": "amorphous Sb₅₅Sn₇Se₃₈", "family": "selector and phase-change alloys", "design": {"base": "Sb", "second": "Se", "second_percent": 38, "third": "Sn", "third_percent": 7, "fourth": null, "fourth_percent": 0}, "nominal_atomic_percent": {"Sb": 55.0, "Se": 38.0, "Sn": 7.0}, "method": "One cell of this glass, which learned potentials quenched from the melt and DFT then relaxed. One cell's values scatter about the glass's. The melts were cooled under a load, which was chosen to bring six trial glasses near their measured densities. So fast a quench leaves more disorder than a real glass has, and the composition may really crystallise or unmix. VASP then calculated the cells in r²SCAN+rVV10 at one k-point, without spin. A learned potential proposes how the ions follow a strain or a field, and directions in which it slides are pinned. That can leave one cell's modulus a fifth too high. The moduli are Voigt's averages, an upper bound. Neighbours are counted within 0.4 Å of the sum of their covalent radii but not across four-membered rings, and their means are over the atoms. The mean bond length averages each kind of bond's median. The formation energy is from the elements' crystals and molecules, with no correction. The electrons' responses are plain r²SCAN's. The spectrum is of independent electrons on a finer mesh, with the empty bands raised by HSE06's shift. Tauc's line is fitted where α is 100,000 to 400,000 per cm. The index is at 1550 nm, from that spectrum alone. The index leaves out the defects' absorption, below the Tauc gap or under 0.25 eV in r²SCAN. A nearly gapless cell's index can be a fifth from the others'.", "check_against_measurements": {"summary": "Against measurements on chalcogenide films and glasses, this method's mean error, and its root-mean-square error in a change, were: density 3% low and 4% (32 cases, and 1 with no value); Young's modulus 14% low and 20% (32 cases); index 7% high and 11% (18 cases); dielectric constant κ 4% high and 24% (8 cases, and 2 with no value); Tauc gap 22% low and 29% (27 cases). Over amorphous materials of all sorts, they were 1% high and 2% for 50 bond lengths, and 1% high and 13% for 53 coordination numbers. Between like materials the Tauc gap did no better than predicting no change. There were too few cases to judge dielectric constant κ. No formation energy or thermal conductivity was compared.", "properties": {"density": {"bar": "met", "least_change_taken_as_resolved": "10%"}, "Young's modulus": {"bar": "missed, with an error in a change of 20%, against a bar of 13% and 44% for predicting no change", "least_change_taken_as_resolved": "22%"}, "refractive index": {"bar": "missed, with an error in a change of 11%, against a bar of 3.5% and 22% for predicting no change", "least_change_taken_as_resolved": "13%"}, "mean bond length": {"bar": "missed, with an error in a change of 2.7% among films, against a bar of 2% and 22% for predicting no change", "least_change_taken_as_resolved": "4%"}, "mean coordination number": {"bar": "missed, with an error in a change of 13% (15% among films), against a bar of 10% and 69% for predicting no change", "least_change_taken_as_resolved": "17%"}}, "failed": {"Tauc gap, between like materials": "an error in a change of 29%, against a bar of 9% and 24% for predicting no change"}}, "atoms_in_the_cell": {"Sb": 56, "Se": 39, "Sn": 7}, "density_g_per_cm3": 5.647, "youngs_modulus_gpa": 24.764, "mean_coordination": 2.902, "mean_bond_length_angstrom": 2.768, "formation_energy_ev_per_atom": -0.081, "bulk_modulus_gpa": 19.677, "shear_modulus_gpa": 9.596, "failures": [], "structure_from_the_learned_potential": {"cubic_cell_side_angstrom": 14.379, "positions_angstrom": {"Sb": [[0.339, 13.563, 10.452], [13.193, 11.209, 11.128], [3.702, 4.585, 1.742], [5.235, 9.52, 3.916], [11.821, 7.948, 2.565], [12.541, 5.696, 10.118], [9.844, 0.988, 12.509], [5.391, 5.86, 9.971], [11.011, 8.693, 12.723], [2.703, 9.524, 12.215], [13.399, 2.829, 12.135], [1.529, 11.889, 1.745], [9.602, 2.213, 5.323], [3.713, 8.776, 6.389], [0.268, 0.478, 5.57], [9.509, 8.036, 0.751], [6.57, 6.477, 13.966], [13.552, 5.433, 1.239], [6.665, 9.34, 13.658], [8.36, 1.641, 8.34], [8.484, 9.786, 6.159], [9.66, 10.926, 1.085], [5.375, 9.505, 11.106], [12.47, 14.377, 8.709], [6.036, 1.471, 0.583], [2.299, 4.759, 13.425], [4.006, 12.603, 0.436], [0.127, 8.103, 4.5], [12.119, 12.653, 0.997], [4.498, 3.521, 4.669], [1.71, 2.875, 4.266], [6.711, 8.107, 7.723], [4.935, 0.844, 3.184], [11.839, 5.23, 4.906], [1.597, 11.751, 7.851], [10.188, 0.245, 1.959], [6.079, 11.842, 5.481], [11.87, 0.997, 4.161], [4.053, 9.692, 0.446], [3.63, 12.823, 4.16], [9.228, 4.184, 0.394], [12.979, 9.463, 0.365], [10.983, 8.035, 9.264], [9.37, 11.152, 12.602], [10.944, 10.341, 3.979], [0.696, 7.538, 14.281], [1.681, 10.453, 5.206], [10.326, 7.513, 6.543], [1.649, 4.62, 7.109], [1.35, 5.565, 3.208], [2.499, 1.593, 1.813], [11.359, 2.214, 0.282], [7.046, 11.987, 1.784], [2.836, 12.367, 12.143], [1.483, 2.283, 10.558], [8.327, 8.987, 9.968]], "Se": [[14.24, 7.138, 11.401], [7.598, 13.818, 14.343], [7.674, 6.522, 11.142], [0.529, 14.274, 2.221], [0.568, 11.552, 13.645], [5.057, 6.748, 1.766], [4.393, 6.356, 12.359], [6.447, 0.925, 6.701], [3.801, 5.71, 6.159], [0.148, 6.714, 7.429], [6.051, 3.32, 9.672], [13.335, 12.667, 6.84], [9.89, 0.079, 6.924], [0.366, 3.308, 0.237], [9.142, 11.253, 8.455], [11.253, 2.01, 10.501], [12.885, 11.93, 3.459], [12.328, 9.393, 6.089], [7.57, 2.975, 2.036], [7.993, 5.905, 7.147], [2.831, 14.154, 6.257], [12.916, 3.209, 3.413], [14.09, 0.365, 12.723], [8.03, 3.19, 12.592], [11.311, 12.892, 12.4], [0.292, 9.838, 9.118], [3.993, 0.16, 9.543], [4.096, 10.659, 8.23], [2.385, 4.62, 9.653], [7.853, 13.1, 3.965], [3.144, 2.41, 12.592], [7.596, 8.345, 3.862], [9.663, 4.996, 3.498], [7.939, 14.326, 10.241], [5.694, 12.039, 11.427], [1.598, 8.561, 2.238], [10.974, 3.8, 6.88], [13.99, 1.896, 7.683], [11.132, 5.414, 12.309]], "Sn": [[4.33, 2.176, 7.718], [11.816, 10.796, 8.508], [1.776, 7.575, 9.556], [5.647, 1.237, 11.465], [9.349, 4.393, 10.492], [6.079, 12.926, 8.733], [7.189, 5.678, 4.48]]}}, "structure_relaxed_by_dft": {"cubic_cell_side_angstrom": 14.667, "positions_angstrom": {"Sb": [[0.306, 13.989, 10.527], [13.638, 11.563, 11.381], [4.315, 4.179, 1.277], [5.203, 9.459, 4.388], [12.042, 8.156, 2.791], [12.848, 5.924, 10.377], [10.136, 0.83, 12.683], [5.533, 5.945, 10.202], [11.213, 8.971, 13.186], [3.223, 9.485, 12.544], [13.662, 2.898, 12.221], [1.533, 12.279, 1.913], [9.73, 2.412, 5.31], [3.909, 8.565, 6.949], [0.196, 0.427, 5.632], [9.479, 8.451, 0.813], [6.715, 6.482, 14.215], [13.9, 5.547, 1.347], [7.015, 9.341, 13.891], [8.196, 1.873, 8.18], [8.586, 10.116, 6.374], [9.846, 11.291, 1.248], [5.626, 9.906, 10.995], [12.734, 14.585, 8.779], [6.132, 1.577, 0.634], [2.349, 4.874, 13.785], [3.979, 12.698, 0.346], [0.067, 8.092, 4.116], [12.462, 12.895, 1.182], [4.643, 3.345, 4.164], [1.725, 3.093, 4.514], [7.079, 8.177, 7.929], [4.745, 0.682, 3.07], [12.103, 5.378, 5.138], [1.841, 12.143, 8.072], [10.424, 0.229, 1.99], [6.186, 11.856, 5.823], [12.014, 1.072, 4.229], [4.442, 9.813, 0.559], [3.35, 12.468, 4.316], [9.424, 4.077, 0.35], [13.195, 9.621, 0.56], [11.283, 8.14, 9.277], [9.713, 11.512, 13.027], [11.225, 10.648, 4.214], [0.677, 7.756, 14.645], [1.856, 10.375, 5.742], [10.65, 7.693, 6.552], [1.559, 5.032, 7.411], [1.508, 5.701, 3.142], [2.308, 1.853, 2.004], [11.596, 2.112, 0.209], [7.125, 12.248, 1.864], [2.754, 12.324, 12.408], [1.582, 2.632, 10.644], [8.667, 8.971, 10.229]], "Se": [[14.384, 7.479, 11.74], [7.642, 14.064, 0.08], [7.891, 6.482, 11.264], [0.443, 14.66, 1.828], [0.458, 11.545, 13.546], [5.161, 6.625, 1.661], [4.573, 6.36, 12.616], [6.161, 1.186, 6.712], [3.536, 6.004, 6.024], [0.129, 7.14, 7.779], [5.955, 3.385, 9.876], [14.007, 12.897, 6.966], [9.781, 0.26, 6.892], [0.304, 3.471, 0.079], [9.18, 11.37, 8.732], [11.545, 1.87, 10.662], [13.153, 12.238, 3.634], [12.539, 9.739, 6.318], [7.844, 2.923, 2.092], [8.383, 6.035, 7.259], [2.779, 14.366, 6.076], [13.255, 3.179, 3.508], [14.496, 0.489, 12.817], [8.173, 3.164, 12.888], [11.667, 13.238, 12.825], [0.287, 10.302, 9.29], [4.026, 0.128, 9.82], [4.4, 10.814, 8.724], [2.388, 5.096, 9.945], [7.745, 13.244, 4.161], [3.155, 2.594, 12.716], [7.649, 8.525, 4.067], [9.984, 5.213, 3.619], [8.017, 0.322, 10.267], [6.128, 12.319, 11.692], [1.715, 8.91, 2.233], [11.224, 3.799, 6.975], [14.253, 1.859, 7.721], [11.259, 5.488, 12.395]], "Sn": [[4.11, 2.199, 8.072], [11.893, 11.035, 8.677], [1.689, 8.011, 9.891], [5.739, 1.237, 11.68], [9.493, 4.248, 10.725], [6.163, 13.227, 9.04], [7.491, 5.815, 4.629]]}}, "run_times": ["melt and quench on a learned NEP in LAMMPS, and an anneal on PET-MAD-S 1.6, 6 runs (98 to 102 atoms): 691 to 968 s each on 4 vCPUs (Intel Xeon).", "r²SCAN+rVV10 relaxation in VASP, 6 runs (98 to 102 atoms): 429 to 2,747 s each on 16 vCPUs (AMD EPYC, Intel Xeon).", "a step, with no result, 4 runs: 77 to 7,512 s each on 16 vCPUs (AMD EPYC, Intel Xeon).", "r²SCAN+rVV10 elastic constants in VASP, 5 runs (98 to 102 atoms): 798 to 1,534 s each on 16 vCPUs (AMD EPYC, Intel Xeon).", "HSE06 levels in VASP, 4 runs (98 to 102 atoms): 175 to 244 s each on 16 vCPUs (AMD EPYC, Intel Xeon).", "r²SCAN optical spectrum in VASP, 4 runs (98 to 102 atoms): 369 to 436 s each on 16 vCPUs (AMD EPYC, Intel Xeon).", "r²SCAN+rVV10 elastic constants in VASP, with no result: 308 s on 16 vCPUs (AMD EPYC)."]}